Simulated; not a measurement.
{"formula": "CrSiSe3", "space_group": "R-3", "property": "electric field gradients and quadrupole couplings", "method": {"name": "r²SCAN+rVV10", "program": "dft", "known_error": "In our tests on 74 crystals, none a known magnet or with a U, 83 quadrupole couplings lay typically 10% from the measured ones, but small ones can be far off, and in four salts with nearly degenerate d orbitals Fe's Mössbauer splittings were mostly 1.6 to 3 times too large."}, "notes": ["The gradients are for atoms at rest. Vzz is the tensor's principal value of largest size. A coupling is the size of eQVzz/h, for the isotope's tabulated quadrupole moment Q (Stone, IAEA, INDC(NDS)-0833, 2021).", "The gradients are those of the magnetic state, whose order, uneven filling of the orbitals or slight distortion can give a site a gradient or an asymmetry that the structure's symmetry forbids. Where it makes a site's atoms differ, the largest is given. An NQR line leaves out the hyperfine field of that order, which would split it.", "The remaining notes are on the crystal's structure and ground state.", "Without a U, the gap in r²SCAN+rVV10 of a compound with moments on an open d shell can be several times too narrow.", "r²SCAN+rVV10 can choose the wrong magnetic order, or give one to a crystal that really has none."], "values": {"sites": {"Cr": {"Vzz_1e21_V_per_m2": -0.91, "asymmetry": 0.0, "Vzz_axis": "along c", "isotope": "53Cr", "quadrupole_coupling_size_MHz": 3.31, "highest_NQR_line_MHz": 1.66}, "Si": {"Vzz_1e21_V_per_m2": -3.9, "asymmetry": 0.0}, "Se": {"Vzz_1e21_V_per_m2": 20.3, "asymmetry": 0.3}}}, "structure": {"cell": {"a": 6.215, "c": 19.743}, "sites": [["Cr", "6c", 0, 0, 0.1663], ["Si", "6c", 0, 0, 0.4434], ["Se", "18f", 0.0014, 0.3588, 0.4171]], "relaxed_in": "r²SCAN+rVV10", "starting_structure": "a calculated one, made by putting other elements into a structure from the Materials Project or the Crystallography Open Database and relaxing it with the learned potential PET-OMat"}, "ground_state": {"method": "r²SCAN+rVV10", "program": "dft", "energy_above_hull_meV_per_atom": 0, "magnetic_order": "antiferromagnetic"}, "notes_on_the_results": {"notes": ["By Löwdin's projections, Cr's d orbitals hold 4.71 electrons, and dxy + dx²−y² − (dxz + dyz)/2 − dz² is −0.01, with z along the axis of Vzz. These counts move charge from anions to cations, so they compare only between sites with like neighbours, and to about 0.03 electron. A positive imbalance makes Vzz more positive, but uneven p orbitals, which aren't counted, often outweigh it."]}, "run_times": {"this_property": ["r²SCAN+rVV10 single point with electric field gradients (10 atoms, 196 k-points, spin-polarised): 28 s on 16 vCPUs (AMD EPYC).", "r²SCAN+rVV10 single point (10 atoms, 196 k-points, spin-polarised): 29 s on 16 vCPUs (AMD EPYC).", "Together these used 15 vCPU-minutes."]}}